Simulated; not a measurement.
{"formula": "WIr3", "space_group": "P6_3/mmc", "property": "optical response and colour of a metal", "method": {"name": "r²SCAN", "program": "dft", "known_error": "In our tests on 21 metals, its reflectance near 633 nm missed the measured one by 4 percentage points in the median, but by 19 to 28 in copper, TiN and AuAl₂, and in an earlier test by 38 in VN."}, "notes": ["The spectrum is that of independent particles, without local fields or spin–orbit coupling. The free electrons' damping isn't calculated, but taken as 0.1 eV. The transitions between bands are smeared by 0.1 eV, and their lifetimes, which would smooth peaks and dips, are left out.", "A reflectance is a flat surface's at normal incidence, and the colour is that of its mirror reflection in daylight. They and ε are means over polarisations. The film is free-standing and has that mean ε, and the sunlight is AM1.5G. The sphere is far smaller than the wavelength, and a value for a range is a mean over photon energy. The dip is the lowest clear local minimum from 390 to 750 nm, and its place is only rough.", "The lowest plasmon is taken as the first energy at which ε₁ rises through zero with an ε₂ under 2, or under 5 if that zero is sharp. The strongest peak of energy loss can lie far higher. Over 8 eV ε₁ often grazes zero, so the plasmon can be many eV wide, and another zero could have counted. Its energy hasn't been tested against measurement."], "structure": {"cell": {"a": 5.507, "c": 4.399}, "sites": [["W", "2c", "1/3", "2/3", 0.25], ["Ir", "6h", 0.8336, 0.6672, 0.25]], "relaxed_in": "r²SCAN", "starting_structure": "a measured one from the Crystallography Open Database"}, "values": {"unscreened_plasma_energy_of_free_electrons_eV": 5.06, "least_unscreened_plasma_energy_over_polarisations_eV": 4.82, "polarisation_of_plasmon_and_onset": "along c", "lowest_plasmon_eV": 13.86, "interband_onset_eV": null, "reflectance_percent": {"450 nm": 59, "550 nm": 57, "633 nm": 55, "650 nm": 55}, "permittivity_at_633_nm": {"ε1": 16, "ε2": 30}, "dip_in_reflectance": {"wavelength_nm": 610, "reflectance_percent": 54}, "interband_ε2": {"0.5 eV": 45, "0.75 eV": 45, "1 eV": 38, "1.25 eV": 33, "1.5 eV": 29, "2 eV": 29, "3 eV": 36, "5 eV": 14}, "colour_CIELAB": {"L*": 80, "a*": -2, "b*": -2, "C*": 3}, "sunlight_absorbed_by_an_opaque_piece_percent": 40, "daylight_through_a_10_nm_film_percent": 12, "width_of_hyperbolic_range_eV": 0.0, "absorption_of_a_small_sphere_in_water_um2_per_um3": {"400 to 700 nm": 6.1, "700 to 1350 nm": 3.6}, "mean_interband_ε2_from_800_to_2500_nm": 37}, "ground_state": {"method": "r²SCAN", "program": "dft", "energy_above_hull_meV_per_atom": 0, "magnetic_order": "none"}, "notes_on_the_results": {"notes": ["The DFT code found the electrons' ground state again for the spectrum, with its own PAW datasets, at the structure that an earlier build had relaxed. Since the spectrum nears the absorption edge of a shell in those datasets' cores, the DFT code then generated new datasets on the fly, with more valence electrons, and repeated the SCF. The spectrum is from those. The spectrum's ε₁ includes, at each photon energy, the part from the empty bands above those that are summed, and from the atoms' cores where their datasets allow that.", "The free electrons' plasma energy is 5.06 eV (4.8 across c and 5.5 along c). The plasmon is given for light polarised along c, where the crystal conducts best. That polarisation's ε₁ first rises through zero at 1.02 eV, but with an ε₂ of 25 that is too damped to count as a plasmon. The lowest zero that is sharp, or has little loss, is the plasmon at 13.86 eV.", "Up to 8 eV, the mean ε₂ of the transitions between bands has a local peak of 38 at 2.5 eV. For light polarised along c, the ε₂ of the transitions between bands is already over 1 at 0.3 eV, the lowest energy that is looked at, so no onset is given. A clear window, in which it stays under 1 just above the plasmon, is looked for only where the plasmon lies under 5 eV.", "At 633 nm, depending on the polarisation, it reflects 51% across c and 61% along c, a contrast of 9 points by the unrounded values.", "The absorption of a small sphere of it in water has no strong, clear peak between 0.5 and 5 eV, but rises to 30 μm² per μm³ by 5 eV. The sphere's plasmon needs ε₁ near −3.5 and a small ε₂.", "From 2.68 eV to 3.61 eV, ε₁ is negative for one polarisation and positive for another, and that is the widest of several such stretches. But to count as hyperbolic it has to be larger in size than ε₂ in both, and no such range is 0.05 eV wide. Within that stretch it comes nearest at 3.23 eV, where ε is 8.0 + 38i across c and −7.6 + 35i along c."]}, "run_times": {"this_property": ["r²SCAN single point with independent-particle optics (8 atoms, 640 k-points, 78 empty bands, k·p interpolation between the k-points): 74 s on 16 vCPUs (Intel Xeon)."]}}